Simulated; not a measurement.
{"formula": "Y4As3", "space_group": "R-3m", "property": "orbital make-up of the electronic states", "method": {"name": "r²SCAN+rVV10, with Löwdin's projections of the states", "program": "our DFT code", "known_error": "In our tests on 61 crystals, our DFT code and VASP agreed within 0.05 eV on a centre and 1 point on a share nine times in ten, but another choice of orbitals often changes a share by 10 to 60% of itself, and typically moves a centre by 0.1 eV, or by 0.3 for an early metal's d and 0.7 for a metal's p."}, "notes": ["Our DFT code projects the states on free atoms' orbitals, made orthogonal by Löwdin's method, and our own script averages over energy, so counts and shares are approximate.", "A shell's centre is the mean energy of the middle 80% of its filled states, over all its element's atoms, and its marks are the means around their 10% and 90% points. Its count includes its share of the bonds, so a formally empty shell has one too.", "Energies are from the Fermi level, and states are counted down to −17 eV. A shell may have gaps between its marks, so its centre is a mean and needn't be a level. Weight in a distant band can pull a mark far out, and the centre too.", "Densities of states are of both spins, and are converged to about 5%, except beside narrow peaks and in dips. Those at the Fermi level are averaged over about 0.1 eV, so beside a steep edge they take in its tail.", "The rest of the states lies in shells that aren't named, such as most elements' outer s, or in no orbital, as between the atoms. Most metals' empty p shells aren't projected on, so their neighbours' counts and shares take in part of that weight.", "The d shell of Y is wide enough to take in part of the neighbours' states, so its weight in the filled states and at the Fermi level can be too high."], "caution": "The crystal's structure or ground state is in some doubt; see the notes after the results.", "structure": {"cell": {"a": 4.064, "c": 39.206}, "sites": [["Y", "6c", 0, 0, 0.1265], ["Y", "6c", 0, 0, 0.2913], ["As", "3a", 0, 0, 0], ["As", "6c", 0, 0, 0.4196]], "relaxed_in": "r²SCAN+rVV10", "starting_structure": "a calculated one from the Open Quantum Materials Database"}, "values": {"filled_shells": {"Y 4d": {"electrons_per_atom": 1.9, "centre_eV": null, "lower_mark_eV": null, "upper_mark_eV": -0.5}, "As 4s": {"electrons_per_atom": 1.5, "centre_eV": -10.81, "lower_mark_eV": -11.2, "upper_mark_eV": -10.1}, "As 4p": {"electrons_per_atom": 3.9, "centre_eV": -2.77, "lower_mark_eV": -4.0, "upper_mark_eV": -1.7}}, "states_at_the_fermi_level_per_eV_per_atom": 0.44, "mean_states_per_eV_per_atom_in_ranges_from_the_fermi_level": {"−1.5 to 0 eV": 0.33, "−0.3 to 0 eV": 0.35, "0 to 0.3 eV": 0.28, "0 to 1.5 eV": 0.45}, "shares_at_the_fermi_level_percent": {"Y 4d": 89, "As 4p": 5, "the rest": 6}, "states_at_the_fermi_level_per_eV_per_atom_of_its_element": {"Y 4d": 0.68, "As 4s": 0.002, "As 4p": 0.049}}, "ground_state": {"method": "r²SCAN+rVV10", "program": "our DFT code", "energy_above_hull_meV_per_atom": 51, "magnetic_order": "antiferromagnetic"}, "notes_on_the_results": {"notes": ["Part of Y 4d lies far down, among the s bands, which pull its lower mark down to −7.9 eV, and can pull its centre too, which comes out at −2.46 eV, so neither is given as a value.", "Within 1.5 eV of the Fermi level the density of states, per eV and atom and averaged over about 0.1 eV, is highest (0.93) at −0.90 eV. It stays above half of that from −1.03 to −0.73 eV. Within 1.5 eV of the Fermi level it is lowest (0.10) at −0.55 eV.", "The remaining notes are on the crystal's structure and ground state.", "Only some starts reach its moments, and DFT often gives such a metal moments that the real one lacks, so this one's may not be real."]}, "run_times": {"this_property": ["Our DFT code, r²SCAN+rVV10 single point with density of states, 2 runs (7 atoms, 10×10×10 k-mesh, 19×19×19 k-mesh for the density of states, spin-polarised): 4.2 to 4.6 min each on 16 vCPUs (Intel Xeon)."]}}